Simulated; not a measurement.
{"material": "amorphous Si₆₅N₃₀O₅ at 2.504 g/cm³", "nominal_atomic_percent": {"N": 30.0, "O": 5.0, "Si": 65.0}, "how_its_cells_were_made": "Learned potentials (NEPs) cooled 6 melts of about 100 atoms (starting temperature 3100 to 3600 K) at 5.5 to 23 K/ps, at the stated density. Of several coolings of each, the amorphous one of lowest energy was annealed by the learned potential PET-MAD. The amorphous ones were 6 from NEP89. VASP, in r²SCAN+rVV10 without spin, then relaxed each glass's atoms at 0 K. Springs hindered gas molecules from forming while it was hot. The density is an input. So fast a quench leaves far more dangling bonds than a real film has, and the composition may really crystallise or unmix.", "cell": "Number 6 of 6. One cell's values scatter about the glass's.", "atoms_in_the_cell": {"N": 30, "O": 5, "Si": 65}, "structure": {"method": "A learned potential's quench, last relaxed in r²SCAN+rVV10 by our DFT code.", "cubic_cell_side_angstrom": 11.554, "positions_angstrom": {"N": [[5.78, 9.35, 1.21], [2.62, 5.46, 4.6], [1.4, 4.27, 0.04], [5.44, 6.54, 1.05], [6.15, 3.92, 1.13], [3.95, 3.21, 11.26], [3.73, 4.66, 2.25], [0.28, 4.99, 5.76], [8.07, 6.23, 5.39], [0.31, 2.41, 4.84], [5.94, 5.19, 10.23], [9.78, 4.24, 4.11], [3.53, 8.49, 11.34], [6.21, 8.01, 10.45], [6.19, 2.35, 9.71], [6.62, 8.22, 3.52], [2.04, 2.5, 9.4], [4.14, 4.13, 8.62], [4.67, 6.89, 8.45], [6.19, 5.41, 3.47], [10.26, 4.53, 1.24], [2.3, 6.1, 7.4], [2.97, 2.61, 4.05], [2.38, 3.41, 6.61], [8.71, 6.45, 2.79], [8.94, 3.14, 10.57], [8.16, 5.81, 0.18], [3.96, 7.37, 3.27], [0.9, 4.19, 2.94], [4.54, 9.72, 9.03]], "O": [[6.3, 2.82, 7.0], [6.26, 0.3, 7.85], [2.03, 10.88, 1.93], [4.12, 1.64, 7.9], [1.7, 1.59, 0.48]], "Si": [[7.04, 0.87, 1.22], [0.89, 7.14, 1.68], [4.59, 9.56, 5.88], [7.35, 6.65, 3.87], [1.95, 2.19, 5.43], [9.25, 0.12, 10.38], [10.61, 5.35, 6.96], [3.41, 5.69, 8.67], [10.16, 2.11, 9.62], [0.44, 4.83, 1.4], [7.74, 2.62, 6.23], [8.81, 4.62, 5.56], [9.27, 7.15, 6.32], [8.31, 7.36, 8.43], [7.26, 8.95, 2.04], [5.73, 1.78, 8.13], [3.09, 2.9, 8.08], [1.23, 8.51, 5.26], [7.63, 1.93, 10.72], [4.11, 8.48, 7.89], [7.69, 9.51, 7.9], [2.32, 7.04, 3.81], [5.65, 10.8, 0.18], [10.43, 9.05, 5.44], [2.25, 2.84, 11.09], [6.49, 5.39, 0.27], [3.31, 10.92, 3.02], [6.93, 3.94, 2.73], [11.33, 10.05, 7.41], [6.2, 9.63, 9.69], [4.49, 3.37, 1.33], [9.15, 4.76, 2.59], [1.29, 0.28, 6.72], [4.81, 6.0, 2.58], [10.95, 1.16, 5.6], [11.0, 5.48, 9.42], [1.91, 7.83, 7.42], [4.05, 1.67, 3.01], [9.49, 1.71, 7.4], [5.15, 8.03, 0.27], [2.53, 10.48, 5.24], [9.46, 4.67, 11.21], [0.88, 1.26, 8.99], [6.4, 10.86, 6.51], [9.39, 11.03, 8.2], [8.61, 7.21, 1.23], [9.57, 11.14, 4.39], [2.59, 4.19, 3.43], [7.54, 0.63, 4.98], [4.91, 8.77, 3.7], [11.44, 3.99, 4.36], [10.28, 7.68, 9.83], [2.0, 7.65, 11.27], [6.35, 1.71, 3.31], [10.57, 8.27, 0.59], [1.94, 5.03, 6.14], [0.78, 8.69, 9.34], [6.15, 6.69, 9.34], [8.67, 10.91, 2.17], [3.67, 10.07, 10.49], [10.42, 10.7, 0.67], [1.17, 0.01, 0.71], [1.5, 10.81, 10.11], [1.65, 5.54, 10.34], [5.09, 3.71, 10.01]]}}, "density": {"method": "It's an input.", "g_per_cm3": 2.5}, "pressure": {"method": "The static pressure at that density, in r²SCAN+rVV10 by our DFT code.", "known_error": "It was within 1.5 GPa of VASP's in 19 films. It depends on the quench, and isn't a prediction of a deposited film's stress.", "gpa": -0.9}, "thermal_conductivity": {"method": "Calculated by the harmonic theory of Allen and Feldman, in r²SCAN+rVV10 without spin, by our plane-wave PAW DFT code. That relaxed the cell's atoms again at its volume, to 0.003 eV/Å, and found its force constants by perturbation theory, at 500 eV and the k-point (¼, ¼, ¼). They were interpolated to 4×4×4 wavevectors. The long-ranged forces of the Born charges are left out in this cell, where the filled and empty levels at that k-point, which may be a defect's, lie within 0.5 eV, and the levels there are smeared by 0.05 eV. A mode's diffusivity sums its couplings to the others by the heat flux, and we gave that sum's delta function a Gaussian's standard deviation of 1.4 meV, which is four spacings of the lower half of the modes. The modes have Bose–Einstein statistics, and the structure is frozen at every temperature. Anharmonicity, the long free paths of sound waves, any electrons' heat and a film's interfaces are left out.", "known_error": "It failed its check, and can read far too low. For 17 films of silicon nitride, silicon and carbon at room temperature, it gave a median 0.7 of the measured value, and 0.4 to 1.0 for eight in ten. It told them apart no better than one constant does. Hydrogenated silicon came out at a third of the measured value, and a bulk diamond-like carbon at under a tenth. Three carbon films read 0.8 to 1.5 at room temperature, and 0.4 to 0.9 at 100 K.", "cautions": ["Some of these results are doubtful; see the notes after them."], "at_300_k_w_per_m_k": 0.825, "along_x_y_and_z_at_300_k_w_per_m_k": [0.894, 0.725, 0.856], "by_temperature_w_per_m_k": {"100 K": 0.423, "150 K": 0.598, "200 K": 0.708, "250 K": 0.778, "300 K": 0.825, "400 K": 0.881, "500 K": 0.911, "600 K": 0.929}, "notes_on_the_results": {"cautions": ["In this cell, halving or doubling the Gaussian changes the value at 100 K by 17%."]}}, "run_times": ["r²SCAN+rVV10 relaxation, perturbation theory and Allen–Feldman sums in our DFT code (100 atoms): 394 s on 16 vCPUs (AMD EPYC)."]}